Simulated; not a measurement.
{"formula": "Cs2NaSmBr6", "space_group": "Fm-3m", "property": "relaxed structure and formation energy", "method": {"name": "r²SCAN+rVV10", "program": "our DFT code"}, "notes": ["A learned potential took the relaxation's first steps, and DFT finished it. No distortion of lower symmetry was looked for, except any that an order of spins or orbitals brings, so the crystal may be unstable against one.", "The hull is built from a list of measured and predicted phases of these elements, in the same method. Most of those were relaxed by a learned potential and then loosely by DFT, which in a few left the potential's cell as it was.", "The formation energy is relative to bcc Cs, bcc Na, rhombohedral Sm and solid Br₂.", "Sm is calculated as trivalent, with its 4f electrons held in the core, so their moment and levels are left out. Its PAW file is pslibrary's, regenerated with an added f projector that was set by agreement with VASP.", "Holding 4f in the core leaves false steps in formation energy from one lanthanide to the next. The energy above the hull mostly cancels these steps. A frozen 4f shell overstates the lanthanides' contraction. In our r²SCAN tests against measured cells, insulators' volumes were typically 2% too large with Pr or Nd and 1 to 2% too small with Dy to Tm, against 0.5% too large with Y, La or Lu. Sm's empty 4f level may really lie below the conduction band, and narrow the gap.", "The gap in r²SCAN+rVV10 is usually too narrow, unless a real 4f level lies inside it."], "structure": {"cell": {"a": 11.309}, "sites": [["Cs", "8c", 0.25, 0.25, 0.25], ["Na", "4a", 0, 0, 0], ["Sm", "4b", 0.5, 0.5, 0.5], ["Br", "24e", 0.2507, 0, 0]], "relaxed_in": "r²SCAN+rVV10", "before_relaxation": {"source": "a calculated one from the Open Quantum Materials Database", "space_group": "Fm-3m", "cell": {"a": 11.568}, "sites": [["Cs", "8c", 0.25, 0.25, 0.25], ["Na", "4a", 0, 0, 0], ["Sm", "4b", 0.5, 0.5, 0.5], ["Br", "24e", 0.254, 0, 0]]}}, "values": {"formation_energy_eV_per_atom": -2.094, "energy_above_hull_meV_per_atom": 0, "band_gap_eV": 4.64, "gap_is_direct": true, "least_direct_gap_eV": 4.64, "density_g_per_cm3": 4.22, "volume_Å3_per_atom": 36.16, "magnetic_order_without_4f_moments": "none", "dimensions_of_bonding": 3, "is_polar": false, "nearest_neighbours_Å": {"Sm–Br": 2.82, "Na–Br": 2.83, "Cs–Br": 4.0}, "neighbours": {"Cs": "12 Br at 4.00 Å [CsBr₁₂ cuboctahedron]", "Na": "6 Br at 2.83 Å [NaBr₆ octahedron]", "Sm": "6 Br at 2.82 Å [SmBr₆ octahedron]", "Br": "1 Sm at 2.82 Å, 1 Na at 2.83 Å and 4 Cs at 4.00 Å"}, "lowest_mixture_of_other_formulas": [{"formula": "Cs2SmBr5", "space_group": "Pnma", "share_of_atoms": 0.8, "formation_energy_eV_per_atom": -2.16, "structure_is_by_analogy": true}, {"formula": "NaBr", "space_group": "Fm-3m", "share_of_atoms": 0.2, "formation_energy_eV_per_atom": -1.8, "structure_is_from": "the Materials Project"}], "energy_above_that_mixture_meV_per_atom": -6}, "notes_on_the_results": {"notes": ["Through its 6 Br, Na shares corners with 6 Sm. Through its 6 Br, Sm shares corners with 6 Na. That count leaves out Cs.", "Another structure of this formula, one from Alexandria in space group P2_1/c, lies 2 meV per atom below the crystal, which counts as a tie, and has nearly the same volume.", "The relaxed crystal is itself among the listed phases, one built by analogy with a form of Cs₂NaNdBr₆.", "No moments survive from a start with parallel spins.", "The band gap is direct, at Γ."], "on_the_method": {"known_error": "On compounds with a large volume per atom in our tests, it missed measured formation enthalpies by 0.06 eV per atom and volumes by 1.7% on average. Its competing phases and elements may have used any of our builds. Put on one zero, their energies agreed within 0.13 meV per atom in nine of ten, but about one magnetic run in fifty ended in another state."}}, "run_times": {"relaxation_and_ground_state": ["The learned potential PET-OMat, first guess at the structure, which DFT may not use (10 atoms): 6 s on 4 vCPUs (AMD EPYC).", "Our DFT code, r²SCAN+rVV10 single point (10 atoms, 3×3×3 k-mesh, spin-polarised): 9 s on 4 vCPUs (Intel Xeon).", "Our DFT code, r²SCAN+rVV10 relaxation (10 atoms, 3×3×3 k-mesh, 6 steps): 12 s on 4 vCPUs (Intel Xeon).", "Our DFT code, r²SCAN+rVV10 relaxation (10 atoms, 5×5×5 k-mesh, 2 steps): 7 s on 16 vCPUs (Intel Xeon).", "Our DFT code, r²SCAN+rVV10 single point with band energies, 2 runs (10 atoms, 3×3×3 k-mesh): 7 s (bands at 2 k-points) and 16 s (bands at 20 k-points) on 4 vCPUs (Intel Xeon).", "Together these used 5.2 vCPU-minutes."]}}